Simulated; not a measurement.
{"formula": "K5Na3Cl8", "space_group": "R-3m", "property": "orbital make-up of the electronic states", "method": {"name": "r²SCAN+rVV10, with Löwdin's projections of the states", "program": "our DFT code", "known_error": "In our tests on 61 crystals, our DFT code and VASP agreed within 0.05 eV on a centre and 1 point on a share nine times in ten, but another choice of orbitals often changes a share by 10 to 60% of itself, and typically moves a centre by 0.1 eV, or by 0.3 for an early metal's d and 0.7 for a metal's p."}, "notes": ["Our DFT code projects the states on free atoms' orbitals, made orthogonal by Löwdin's method, and our own script averages over energy, so counts and shares are approximate.", "A shell's centre is the mean energy of the middle 80% of its filled states, over all its element's atoms, and its marks are the means around their 10% and 90% points. Its count includes its share of the bonds, so a formally empty shell has one too.", "Energies are from the valence-band top, and states are counted down to −17 eV. A shell may have gaps between its marks, so its centre is a mean and needn't be a level. Weight in a distant band can pull a mark far out, and the centre too.", "The shares of the highest filled and the lowest empty state are means over any states that are degenerate with them. Those within 0.3 eV can differ, since a flatter band nearby can outweigh that state.", "The remaining notes are on the crystal's structure and ground state.", "The gap of a halide in r²SCAN+rVV10 is typically 25 to 35% too narrow, by our tests."], "caution": "Some of these results are doubtful; see the notes after them.", "structure": {"cell": {"a": 8.46, "c": 20.89}, "sites": [["K", "3a", 0, 0, 0], ["K", "3b", 0, 0, 0.5], ["K", "9d", 0.5, 0, 0.5], ["Na", "9e", 0.5, 0, 0], ["Cl", "6c", 0, 0, 0.2587], ["Cl", "18h", 0.1601, 0.8399, 0.5899]], "relaxed_in": "r²SCAN+rVV10", "starting_structure": "a calculated one from the Alexandria database"}, "values": {"filled_shells": {"K 3p": {"electrons_per_atom": 6.0, "centre_eV": -10.83, "lower_mark_eV": -11.1, "upper_mark_eV": -10.4}, "Cl 3p": {"electrons_per_atom": 5.8, "centre_eV": -0.57, "lower_mark_eV": -1.2, "upper_mark_eV": -0.2}}, "shares_within_0.3_eV_of_the_valence_band_top_percent": {"Cl 3p": 99, "the rest": 1}, "shares_within_0.3_eV_of_the_conduction_band_bottom_percent": {"Cl 3p": 2, "the rest": 98}, "shares_of_the_highest_filled_state_percent": {"Cl 3p": 99, "the rest": 1}, "shares_of_the_lowest_empty_state_percent": {"the rest": 100}}, "ground_state": {"method": "r²SCAN+rVV10", "program": "our DFT code", "energy_above_hull_meV_per_atom": 24, "magnetic_order": "none"}, "notes_on_the_results": {"notes": ["The highest energy at which K 3p holds most of the states is −10.36 eV, and the next band begins 8.85 eV above that.", "The rest of the states lies in shells that aren't named, such as most elements' outer s, or in no orbital, as between the atoms. At the conduction-band bottom it is so large that the named shells are a poor description. Most metals' empty p shells aren't projected on, so their neighbours' counts and shares take in part of that weight."]}, "run_times": {"this_property": ["Our DFT code, r²SCAN+rVV10 single point with density of states (16 atoms, 4×4×4 k-mesh, 8×8×8 k-mesh for the density of states): 30 s on 16 vCPUs (AMD EPYC)."]}}